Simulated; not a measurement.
{"formula": "CaY2Po4", "space_group": "P2/m", "property": "Bader charges", "method": {"name": "r²SCAN+rVV10, with Bader's analysis of the density", "program": "our DFT code", "known_error": "In our tests on over 100 crystals, our DFT code's and VASP's mean charges of an element differed by 0.01 e in the median, and by about 0.3 e at most, in perchlorates, where our DFT code's match a calculation with all the electrons."}, "notes": ["Sites are numbered by element in the order of the structure's list, and are given only where an element's atoms differ by 0.05 e or more.", "A Bader charge is not an oxidation state: in a salt it's usually smaller, and in an alloy it also counts how the atoms share the space.", "Our own script averages the atoms' charges, and gives any maximum of the density on a bond between two like atoms of a non-metal or metalloid to those atoms.", "The values leave out spin–orbit coupling.", "The remaining notes are on the crystal's structure and ground state.", "Nearly all the compounds of Po from which the hull is built are copies of like elements' compounds, so a missing competing phase is likelier than usual.", "Without spin–orbit coupling, the gap in r²SCAN+rVV10 of a compound of Pb, Bi or Po can be far wider than the real one, as it is in PbTe and Bi₂Te₃.", "With spin–orbit coupling a gap in r²SCAN+rVV10 is usually too narrow, so it needn't be nearer the real one than the gap without."], "structure": {"cell": {"a": 7.663, "b": 4.473, "c": 7.813, "beta": 108.04}, "sites": [["Ca", "1a", 0, 0, 0], ["Y", "1f", 0, 0.5, 0.5], ["Y", "1g", 0.5, 0, 0.5], ["Po", "2m", 0.2513, 0, 0.7457], ["Po", "2n", 0.2622, 0.5, 0.2487]], "relaxed_in": "r²SCAN+rVV10", "starting_structure": "a guess, made by putting other elements into another crystal's structure, with its cell estimated from like compounds, by learned potentials and a fit to DFT's volumes"}, "values": {"mean_charges_e": {"Ca": 1.44, "Y": 1.8, "Po": -1.26}, "charges_of_unlike_sites_e": {"Po1": -1.23, "Po2": -1.29}, "mean_basin_volumes_Å3": {"Ca": 15.1, "Y": 17.2, "Po": 51.2}}, "ground_state": {"method": "r²SCAN+rVV10", "program": "our DFT code", "energy_above_hull_meV_per_atom": 14, "magnetic_order": "none"}, "run_times": {"this_property": ["Our DFT code, r²SCAN+rVV10 single point with Bader charges (7 atoms, 144 k-points): 32 s on 4 vCPUs (Intel Xeon)."]}}